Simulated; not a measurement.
{"formula": "RbCaBiCl6", "space_group": "P-31c", "property": "Bader charges", "method": {"name": "r²SCAN+rVV10, with Bader's analysis of the density", "program": "our DFT code", "known_error": "In our tests on over 100 crystals, our DFT code's and VASP's mean charges of an element differed by 0.01 e in the median, and by about 0.3 e at most, in perchlorates, where our DFT code's match a calculation with all the electrons."}, "notes": ["A Bader charge is not an oxidation state: in a salt it's usually smaller, and in an alloy it also counts how the atoms share the space.", "Our own script averages the atoms' charges, and gives any maximum of the density on a bond between two like atoms of a non-metal or metalloid to those atoms.", "The values leave out spin–orbit coupling.", "The remaining notes are on the crystal's structure and ground state.", "Without spin–orbit coupling, the gap in r²SCAN+rVV10 of a compound of Pb, Bi or Po can be far wider than the real one, as it is in PbTe and Bi₂Te₃.", "With spin–orbit coupling a gap in r²SCAN+rVV10 is usually too narrow, so it needn't be nearer the real one than the gap without."], "values": {"mean_charges_e": {"Rb": 0.89, "Ca": 1.6, "Bi": 1.77, "Cl": -0.71}, "mean_basin_volumes_Å3": {"Rb": 29.2, "Ca": 13.2, "Bi": 20.3, "Cl": 37.0}}, "structure": {"cell": {"a": 7.126, "c": 13.557}, "sites": [["Rb", "2b", 0, 0, 0], ["Ca", "2c", "1/3", "2/3", 0.25], ["Bi", "2d", "2/3", "1/3", 0.25], ["Cl", "12i", 0.0012, 0.3752, 0.6358]], "relaxed_in": "r²SCAN+rVV10", "starting_structure": "a calculated one from the Alexandria database"}, "ground_state": {"method": "r²SCAN+rVV10", "program": "our DFT code", "energy_above_hull_meV_per_atom": 26, "magnetic_order": "none"}, "notes_on_the_results": {"notes": ["The basins leave out 5% of the cell, where the density is under 0.001 electrons per bohr³."]}, "run_times": {"this_property": ["Our DFT code, r²SCAN+rVV10 single point with Bader charges (18 atoms, 75 k-points): 13 s on 16 vCPUs (Intel Xeon)."]}}